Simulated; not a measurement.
{"formula": "Pb3EuI8", "space_group": "R-3m", "property": "refractive index and optical absorption", "method": {"name": "r²SCAN+rVV10 by independent particles, moved to HSE06's gap, without excitons, local fields, phonons or spin–orbit coupling", "program": "dft", "known_error": "In our test on PbTe, whose gap spin–orbit coupling nearly closes, this method falsely made it a solar cell of 28% efficiency."}, "notes": ["Spin–orbit coupling, which is left out, may change the gap and this spectrum.", "The onsets share the error of HSE06's gap. In our tests on three rock-salt chalcogenides of divalent europium, HSE06's gap was 1 to 1.5 eV narrower than the measured one, and we have no test on its other compounds.", "Coordinates of k are in the reciprocal axes of the conventional cell.", "The remaining notes are on the crystal's structure and ground state.", "r²SCAN can make the volume of a compound of divalent Eu 5% too small.", "r²SCAN puts europium's filled 4f states too high, so the real gap may be much wider than r²SCAN's.", "With spin–orbit coupling a gap in r²SCAN+rVV10 is usually too narrow, so it needn't be nearer the real one than the gap without.", "r²SCAN+rVV10 can choose the wrong magnetic order, or give one to a crystal that really has none."], "caution": "Some of these results are doubtful; see the notes after them.", "structure": {"cell": {"a": 4.583, "c": 84.479}, "sites": [["Pb", "3a", 0, 0, 0], ["Pb", "6c", 0, 0, 0.0831], ["Eu", "3b", 0, 0, 0.5], ["I", "6c", 0, 0, 0.1885], ["I", "6c", 0, 0, 0.2724], ["I", "6c", 0, 0, 0.3555], ["I", "6c", 0, 0, 0.4385]], "relaxed_in": "r²SCAN+rVV10", "starting_structure": "a calculated one, made by putting other elements into a structure from the Materials Project or the Crystallography Open Database and relaxing it with the learned potential PET-OMat"}, "values": {"refractive_index_at_long_wavelengths": 2.17, "electronic_permittivity": 4.72, "refractive_index_at_589_nm": 2.27, "refractive_index_at_589_nm_by_polarisation": {"across c": 2.29, "along c": 2.22}, "birefringence_at_long_wavelengths": 0.046, "birefringence_at_589_nm": 0.063, "abbe_number": null, "onset_of_direct_absorption_at_1_per_μm_eV": 2.78, "onset_above_band_gap_eV": 0.57, "onset_of_direct_absorption_at_10_per_μm_eV": 5.09, "direct_absorption_at_589_nm_per_μm": 0, "efficiency_of_an_ideal_solar_cell_0.5_μm_thick_by_direct_absorption_percent": 6.2}, "ground_state": {"method": "r²SCAN+rVV10", "program": "dft", "energy_above_hull_meV_per_atom": 3, "magnetic_order": "ferromagnetic", "kind_of_order_is_decided_in_this_method": false}, "notes_on_the_results": {"notes": ["Spin–orbit coupling takes much of r²SCAN+rVV10's gap, so this spectrum, which lacks it, may be far from the real one.", "Every transition is moved up by 1.77 eV, which makes the least direct gap 2.20 eV, as in HSE06. That is also its band gap.", "The transition across r²SCAN+rVV10's least direct gap, at the zone-boundary point k = (0, 0, 1.5), is forbidden or nearly so: its Kane energy 2|p|²/m is under 0.01 eV. The first transition at that point whose mean Kane energy is 1 eV or more lies 2.22 eV higher.", "Direct absorption that is under 1 per μm, but can still matter in a thick piece, begins at the least direct gap of 2.20 eV.", "Some polarisation reaches 1 per μm at 2.77 eV, and at 2.90 eV all of them do, a spread of 0.13 eV. By axis, it is first reached at 2.77 eV across c and 2.90 eV along c.", "Up to 9 eV, the mean ε₂, smoothed by 0.1 eV, has peaks of 0.42 at 2.9 eV and 15 at 6.4 eV.", "The mean index rises by 0.0839 from 656 to 486 nm, for an Abbe number of 15.1, which doesn't count, since the crystal absorbs at or near those wavelengths.", "Sunlight (AM1.5G) offers 10.5 mA/cm² above the band gap of 2.20 eV, of which a film 500 nm thick on a mirror, with no reflection at its front, absorbs 3.6. With only the radiative loss of a perfect absorber with that gap, a film's efficiency would be 6.2%. That is as uncertain as the absorption near the edge.", "The shift exceeds the gap that it corrects, so the strength of the absorption near the edge is uncertain. Where that absorption is strong, the index is uncertain too, even at long wavelengths. In a magnet one shift for all transitions is crude, and those within an ion's own shell, which colour many such crystals, are missing. Local fields would lower the index and the absorption most for light polarised perpendicular to its layers. In our tests on four layered semiconductors, that index less the one within the layers was 0.2 to 0.6 too high, so a large birefringence may be half the real one, and a small one many times too small or of the wrong sign. With Pb, spin–orbit coupling could lower the edge by anything from almost nothing to about 1.2 eV, and no value from this spectrum is corrected for that. If p, d or f levels of Pb and I form a band edge, spin–orbit coupling mixes them, which can brighten a weak or forbidden transition, though not one that parity forbids, and can shrink the spread between polarisations. r²SCAN+rVV10 misplaces the f levels of Eu, so the transitions from or to them are unreliable.", "The remaining notes are on the crystal's structure and ground state.", "The magnetic order is undecided, since the lowest states are too close to rank with confidence."]}, "run_times": {"this_property": ["HSE06 single point with band energies (12 atoms, 25 k-points, bands at 5 k-points, spin-polarised): 52 s on 16 vCPUs (AMD EPYC).", "r²SCAN+rVV10 single point with independent-particle optics (12 atoms, 128 k-points, 198 bands, k·p interpolation between the k-points, spin-polarised): 60 s on 16 vCPUs (AMD EPYC).", "r²SCAN+rVV10 single point with independent-particle optics (12 atoms, 128 k-points, 1 k-point for the optics, 30 empty bands, spin-polarised): 53 s on 16 vCPUs (Intel Xeon).", "Together these used 44 vCPU-minutes."]}}